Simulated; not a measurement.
{"formula": "Al2AsP", "space_group": "I-42d", "property": "effective masses", "method": {"name": "r²SCAN without spin–orbit coupling or phonons, as the bare bands' conductivity masses, averaged over each edge's carriers at 300 K", "program": "The DFT code and BoltzTraP2 26.3.1", "known_error": "In our tests against HSE06 with spin–orbit coupling, r²SCAN's mean masses were 8% off for the electrons of 12 semiconductors and 13% off for the holes of nine, which were mostly too light."}, "notes": ["A carrier's mass is the harmonic mean over directions.", "The distance to the next band is the least at one k-point, among the states within 0.1 eV of the edge.", "The remaining notes are on the crystal's structure and ground state.", "The gap in r²SCAN is typically 20 to 30% too narrow, by our tests."], "structure": {"cell": {"a": 5.577, "c": 11.147}, "sites": [["Al", "8d", 0.2611, 0.25, 0.125], ["As", "4a", 0, 0, 0], ["P", "4b", 0, 0, 0.5]], "relaxed_in": "r²SCAN", "starting_structure": "a calculated one from the Alexandria database"}, "values": {"electron_mass_mₑ": 0.34, "electron_masses_by_direction_mₑ": {"in the ab plane": 0.33, "along c": 0.35}, "electron_density_of_states_mass_mₑ": 0.71, "effective_density_of_conduction_states_at_300_K_per_cm3": 1.5e+19, "conduction_bottom_at": "Γ", "distance_to_the_next_conduction_band_eV": 0.0, "hole_mass_mₑ": 0.57, "hole_masses_by_direction_mₑ": {"in the ab plane": 0.57, "along c": 0.57}, "hole_density_of_states_mass_mₑ": 1.7, "effective_density_of_valence_states_at_300_K_per_cm3": 5.8e+19, "valence_top_at": "Γ", "distance_to_the_next_valence_band_eV": 0.0}, "ground_state": {"method": "r²SCAN", "program": "dft", "energy_above_hull_meV_per_atom": 3, "magnetic_order": "none"}, "run_times": {"this_property": ["r²SCAN single point with band energies (8 atoms, 75 k-points, bands at 38 k-points): 5 s on 4 vCPUs (AMD EPYC).", "r²SCAN single point with band energies, 5 runs (8 atoms, 75 k-points): from 5 s (bands at 182 k-points) to 19 s (bands at 320 k-points) on 16 vCPUs (AMD EPYC), summing to 51 s.", "BoltzTraP2, band interpolation and Boltzmann transport (8 atoms, 5 bands, 689 irreducible k-points): 23 s on 4 vCPUs (AMD EPYC).", "Together these used 15 vCPU-minutes."]}}